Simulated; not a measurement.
{"formula": "MoCo2B4", "space_group": "Immm", "property": "surface energy and work function", "of": {"face": "(0 1 1)", "termination": "B, with B at 0.23 Å and Co at 0.71 Å beneath it as cut"}, "method": {"name": "r²SCAN on a slab", "program": "dft", "known_error": "In our r²SCAN tests, work functions were 0.2 eV too low on average and up to 0.7 (37 faces of 16 crystals), and five elements' mean surface energies within 21% of measurement; compounds' are untested."}, "notes": ["The slab has no spin, so any moment that Co would take up at the face is left out.", "The surface stress is rough: in our test on one face of a metal, it went from 0.8 to 1.9 N/m with the mesh and the thickness.", "The cut breaks 31.3 Co–B (2.05 to 2.18 Å), 31.3 Mo–B (2.33 to 2.42 Å), 10.4 Co–Co (2.67 Å), 5.2 B–B (1.85 Å) and 5.2 Mo–Mo (3.04 Å) bonds per nm², for the two new faces together.", "The slab is bare and stoichiometric. A learned potential (PET-OMat) chose its cut and starting positions, from which r²SCAN relaxed it. A reconstruction may have been missed, and no other thickness was tried.", "The remaining notes are on the crystal's structure and ground state.", "r²SCAN puts the magnetic metals Cr, Fe and Co too low in energy beside many of their compounds, so one that has been made can seem unstable, most of all where that element is among its competing phases."], "values": {"surface_energy_J_per_m2": 3.18, "work_function_eV": 5.18, "tensile_surface_stress_averaged_over_directions_N_per_m": 1.2, "outer_atoms_move_out_from_slab_middle_A": {"B": -0.14}}, "structure": {"cell": {"a": 3.013, "b": 3.045, "c": 12.366}, "sites": [["Mo", "2a", 0, 0, 0], ["Co", "4j", 0.5, 0, 0.1855], ["B", "4i", 0, 0, 0.425], ["B", "4j", 0.5, 0, 0.3477]], "relaxed_in": "r²SCAN", "starting_structure": "a calculated one from the Materials Project", "slab": {"atoms": 28, "thickness_A": 11.8, "surface_cell": {"a": 3.01, "b": 6.54, "gamma": 76.7}}}, "ground_state": {"method": "r²SCAN", "program": "dft", "energy_above_hull_meV_per_atom": 12, "magnetic_order": "none"}, "notes_on_the_results": {"notes": ["Another cut of this face gives 3.41 J/m²."]}, "run_times": {"this_property": ["The learned potential PET-OMat, first guess at the structure, which DFT may not use (7 atoms): 8 s on 4 vCPUs (AMD EPYC).", "The learned potential PET-OMat, screening and relaxations of candidate slabs, 3 runs (at most 112 atoms): from 42 s (1 face) to 2.1 min (14 faces) on 16 vCPUs (Intel Xeon), summing to 3.5 min.", "r²SCAN relaxation in a fixed cell, 4 runs (cell with vacuum): from 22 s (21 atoms, 144 k-points, 7 steps) to 57 s (56 atoms, 36 k-points, 5 steps) on 16 vCPUs (AMD EPYC), summing to 2.5 min.", "r²SCAN single point, 8 runs: from 18 s (7 atoms, 3,861 k-points) to 83 s (42 atoms, 117 k-points, cell with vacuum) on 16 vCPUs (AMD EPYC), summing to 4.8 min.", "Together these used 2.9 vCPU-hours.", "These runs were for 4 cuts of its faces together."]}}